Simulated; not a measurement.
{"material": "amorphous Ta₇₂Sr₂₈ oxide", "family": "amorphous high-κ oxides", "design": {"base": "Ta", "second": "Sr", "second_percent": 28, "third": null, "third_percent": 0, "fourth": null, "fourth_percent": 0, "nitrogen": 0}, "nominal_atomic_percent": {"O": 67.53, "Sr": 9.09, "Ta": 23.38}, "method": "The learned potential PET-MAD-S 1.6 cooled 6 melts of about 103 atoms (starting temperature 4200 to 4500 K) at 92 to 99 K/ps, with its pressure corrected to DFT's, to 45% of their starting temperature, and then to 300 K in a few ps. r²SCAN+rVV10 then relaxed each glass's atoms and volume at 0 K. Springs kept the hot anions from pairing. So fast a quench leaves more disorder than a real glass has, and the composition may really crystallise or unmix. VASP then calculated the cells in r²SCAN+rVV10 at one k-point, without spin. A cell counts as relaxed if no force is over 0.15 eV/Å. A learned potential proposes how the ions follow a strain or a field, and directions in which it slides are pinned. That can leave one cell's modulus a fifth too high. The moduli are Voigt's averages, an upper bound. Neighbours are counted within 1.32 times the cation's usual distance to its three nearest anions, and their means are over the cations. The mean bond length averages each kind of bond's median. The formation energy is from the elements' crystals and molecules, whose runs had their own cutoff and k-meshes, with no correction. The electrons' responses are plain r²SCAN's. The spectrum is of independent electrons on a finer mesh, with the empty bands raised by HSE06's shift. Tauc's line is fitted where α is 30,000 to 200,000 per cm, and no gap is given where it ends well below the cells' lowest transitions. The index is at 633 nm, from ε∞ in a finite field, with that spectrum's dispersion.", "check_against_measurements": {"summary": "Against measurements on dense films and bulk glasses of oxides and oxynitrides, this method's mean error, and its root-mean-square error in a change, were: density 1% low and 5% (45 cases); Young's modulus 18% low and 21% (29 cases); index 1% high and 3% (34 cases); dielectric constant κ 3% low and 37% (76 cases); Tauc gap 13% low and 23% (31 cases, and 1 with no value). Over amorphous materials of all sorts, they were 1% high and 2% for 50 bond lengths, and 1% high and 13% for 53 coordination numbers. No formation energy or thermal conductivity was compared.", "properties": {"density": {"bar": "met", "least_change_taken_as_resolved": "12%"}, "Young's modulus": {"bar": "missed, with an error in a change of 21% (23% among films), against a bar of 11% and 64% for predicting no change", "least_change_taken_as_resolved": "26%"}, "refractive index": {"bar": "missed, with an error in a change of 4.1% among films, against a bar of 3.5% and 19% for predicting no change", "least_change_taken_as_resolved": "7%"}, "dielectric constant κ": {"bar": "missed, with an error in a change of 37% (45% among films), against a bar of 15% and 90% for predicting no change", "least_change_taken_as_resolved": "57%"}, "Tauc gap": {"bar": "missed, with an error in a change of 23%, against a bar of 9% and 39% for predicting no change", "least_change_taken_as_resolved": "26%"}, "mean bond length": {"bar": "missed, with an error in a change of 2.7% among films, against a bar of 2% and 22% for predicting no change", "least_change_taken_as_resolved": "4%"}, "mean coordination number": {"bar": "missed, with an error in a change of 13% (15% among films), against a bar of 10% and 69% for predicting no change", "least_change_taken_as_resolved": "17%"}}}, "density_g_per_cm3": {"mean": 7.061, "standard_error": 0.094, "cells": 6}, "youngs_modulus_gpa": {"mean": 85.701, "standard_error": 4.725, "cells": 5}, "refractive_index": {"mean": 1.996, "standard_error": 0.015, "cells": 4}, "static_dielectric_constant": {"mean": 18.308, "standard_error": 0.548, "cells": 4}, "tauc_gap_ev": {"mean": 4.839, "standard_error": 0.063, "cells": 4}, "mean_coordination": {"mean": 6.335, "standard_error": 0.076, "cells": 6}, "mean_bond_length_angstrom": {"mean": 2.196, "standard_error": 0.006, "cells": 6}, "formation_energy_ev_per_atom": {"mean": -3.161, "standard_error": 0.007, "cells": 6}, "reuss_lower_bound_on_youngs_modulus_gpa": 73.036, "neighbours": {"O": {"Sr": {"number": 1.046, "median_distance_angstrom": 2.619}, "Ta": {"number": 2.0, "median_distance_angstrom": 1.975}}, "Sr": {"O": {"number": 7.768, "median_distance_angstrom": 2.619}}, "Ta": {"O": {"number": 5.778, "median_distance_angstrom": 1.975}}}, "spectrum": {"note": "Near and below the gap it includes the defect states that so fast a quench leaves.", "photon_energy_ev": [3.8, 4.3, 4.8, 5.3, 5.8, 6.3, 6.8, 7.3, 7.8], "epsilon_2": [0.0, 0.0, 0.016, 0.509, 1.941, 3.382, 4.493, 4.829, 4.708]}, "notes_on_the_results": {"remarks": ["Cell 4 gave no elastic constants. They came out unstable, which this method's noise can cause.", "HSE06's highest filled and lowest empty levels at Γ, which may be a defect's, lie 4.76, 4.84, 4.81, 4.86 eV apart in the cells. It puts the six levels on each side of the gap 1.06 eV further apart, on average, than r²SCAN does.", "Tauc's line is fitted to the cells' mean r²SCAN spectrum of independent electrons, raised by that much, where α is 30,000 to 200,000 cm⁻¹. α first reaches 10,000 cm⁻¹ at 5.00 eV and 100,000 cm⁻¹ at 5.50 eV.", "The cells' own indices are 2.007, 2.015, 2.010, 1.951, and those cells' mean density is 7.052 g/cm³."]}, "run_times": ["melt and quench on the learned potential PET-MAD-S 1.6 (with VASP's single points, to correct its pressure), 6 runs (102 to 104 atoms): 4,953 to 8,450 s each on 4 vCPUs (AMD EPYC).", "r²SCAN+rVV10 relaxation in VASP, 6 runs (102 to 104 atoms): 557 to 1,632 s each on 16 vCPUs (AMD EPYC, Intel Xeon).", "r²SCAN response to a field in VASP, 4 runs (102 to 104 atoms): 935 to 3,494 s each on 16 vCPUs (AMD EPYC, Intel Xeon).", "r²SCAN response to a field in VASP (again, by damped steps, as the Born charges had missed their sum rule) (102 atoms): 3,968 s on 16 vCPUs (AMD EPYC).", "r²SCAN+rVV10 force constants in VASP, 4 runs (102 to 104 atoms): 395 to 772 s each on 16 vCPUs (AMD EPYC, Intel Xeon).", "r²SCAN+rVV10 elastic constants in VASP, 5 runs (102 to 104 atoms): 896 to 1,693 s each on 16 vCPUs (AMD EPYC, Intel Xeon).", "HSE06 levels in VASP, 4 runs (102 to 104 atoms): 137 to 237 s each on 16 vCPUs (AMD EPYC, Intel Xeon).", "r²SCAN optical spectrum in VASP, 4 runs (102 to 104 atoms): 671 to 1,007 s each on 16 vCPUs (AMD EPYC, Intel Xeon).", "r²SCAN+rVV10 elastic constants in VASP, with no result: 1,144 s on 16 vCPUs (AMD EPYC)."]}